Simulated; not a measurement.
{"formula": "InUBr6", "space_group": "R-3", "property": "magnetic ground state among collinear orders", "method": {"name": "r²SCAN+U (U = 1 eV on uranium)", "program": "dft", "known_error": "On oxides and halides of Ce and uranium we have tested it on only two measured magnets, which are too few to give its error."}, "notes": ["The moments are spins alone, and a site's is that within a sphere whose radius is about 0.4 of its atom's shortest bond.", "The values with spin–orbit coupling rest on a further run, with no atom moved and the spins started along c. All the others leave it out. A small change in an actinide's spin doesn't show that the coupling matters little.", "The moments on uranium are the spins alone, without the orbital moment, which opposes the spin and is usually as large or larger. The real moments on uranium, and their order, may be quite different, or they may vanish.", "In our tests on UO₂, CeO₂ and CeF₃, the gap in r²SCAN+U was about 1 to 3 eV too narrow (against the measured gaps in Chen and Kaltsoyannis, J. Phys. Chem. C 126, 11426, 2022; Lukens et al., Chemical Science, 2023; and Itoh et al., Journal of Luminescence, 2009)."], "caution": "Some of these results are doubtful; see the notes after them.", "structure": {"cell": {"a": 7.187, "c": 20.067}, "sites": [["In", "3a", 0, 0, 0], ["U", "3b", 0, 0, 0.5], ["Br", "18f", 0.0094, 0.3784, 0.0892]], "relaxed_in": "r²SCAN+U (U = 1 eV on uranium)", "starting_structure": "a calculated one from the Alexandria database"}, "values": {"magnetic_order": "antiferromagnetic", "kind_of_order_is_decided_in_this_method": true, "net_moment_μB_per_formula_unit": 0.0, "site_moments_μB": {"U": [1.32, -1.32], "Br": [0.05, -0.05]}, "with_spin_orbit": {"sizes_of_spin_moments_μB": {"U": 1.19}}, "without_it_on_the_same_k_points": {"sizes_of_spin_moments_μB": {"U": 1.31}}, "list_of_orders": [{"order": "the ground state's order (spins opposed in 2/3 of the U–U pairs at 7.19 Å and 1/3 at 7.87 Å)", "energy_meV_per_magnetic_atom": -3.1}, {"order": "spins opposed in none of the U–U pairs at 7.19 Å and all at 7.87 Å", "energy_meV_per_magnetic_atom": -2.8}, {"order": "spins opposed in 2/3 of the U–U pairs at 7.19 Å and 2/3 at 7.87 Å", "energy_meV_per_magnetic_atom": -1.4}, {"order": "parallel spins", "energy_meV_per_magnetic_atom": 0}]}, "ground_state": {"method": "r²SCAN+U", "program": "dft", "energy_above_hull_meV_per_atom": 175}, "notes_on_the_results": {"notes": ["By their coarse meshes of k-points, the list's energies can be several meV off.", "Spins are opposed in 2/3 of the U–U pairs at 7.19 Å and in 1/3 at 7.87 Å. The spins form alternating (101) layers, 5.9 Å apart. With its spins parallel, the net moment is 1.00 μB per formula unit, which counts the spin outside the spheres too.", "This is the lowest state found from five collinear starts. The list's distances and energies, per U, are from rougher runs with fewer k-points, on the structure relaxed from parallel spins. With the full k-points, and relaxed only where that promised a gain, this state lies 3.0 meV per U below parallel spins. Relaxing this order promised next to no gain, so its structure is the one to which the parallel start relaxed. The list leaves out the state without moments, which lies at +954.", "The electrons with a U may settle in several states, and this is the lowest that a search found in this cell."]}}